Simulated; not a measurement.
{"formula": "Sr5Ga3", "space_group": "I4/mcm", "property": "relaxed structure and formation energy", "method": {"name": "r²SCAN", "program": "dft", "known_error": "On alloys and other crystals with few anions or none in our tests, it missed measured formation enthalpies by 0.05 eV per atom and volumes by 1.5% on average. Its competing phases and elements may have used any of our builds. Put on one zero, their energies agreed within 0.13 meV per atom in nine of ten, but about one magnetic run in fifty ended in another state."}, "notes": ["A learned potential took the relaxation's first steps, and DFT finished it. No distortion of lower symmetry was looked for, except any that an order of spins or orbitals brings, so the crystal may be unstable against one.", "The hull is built from a list of measured and predicted phases of these elements, in the same method. Most of those were relaxed by a learned potential and then loosely by DFT, which in a few left the potential's cell as it was.", "The states at the Fermi level are averaged over about 0.1 eV.", "A label such as Sr1 counts that element's sites, in the structure's order.", "The formation energy is relative to fcc Sr (ferromagnetic in r²SCAN, unlike the real metal; the moments lower that metal by about 8 meV per Sr atom) and α-Ga.", "Our list of phases has no other structure of this formula, so none was compared."], "caution": "Some of these results are doubtful; see the notes after them.", "structure": {"cell": {"a": 8.34, "c": 16.287}, "sites": [["Sr", "4c", 0, 0, 0], ["Sr", "16l", 0.1795, 0.6795, 0.1441], ["Ga", "4a", 0, 0, 0.25], ["Ga", "8h", 0.3967, 0.8967, 0]], "relaxed_in": "r²SCAN", "before_relaxation": {"source": "a calculated one, made by putting other elements into a structure from the Materials Project or the Crystallography Open Database and relaxing it with the learned potential PET-OMat", "space_group": "I4/mcm", "cell": {"a": 8.336, "c": 16.57}, "sites": [["Sr", "4c", 0, 0, 0], ["Sr", "16l", 0.1777, 0.6777, 0.1448], ["Ga", "4a", 0, 0, 0.25], ["Ga", "8h", 0.3944, 0.8944, 0]]}}, "values": {"formation_energy_eV_per_atom": -0.375, "energy_above_hull_meV_per_atom": 12, "cohesive_energy_eV_per_atom": 2.56, "band_gap_eV": 0.0, "states_at_fermi_level_per_eV_per_atom": 0.57, "unenhanced_sommerfeld_coefficient_mJ_per_K2_per_mol_of_atoms": 1.35, "density_g_per_cm3": 3.79, "volume_Å3_per_atom": 35.4, "magnetic_order": "ferromagnetic", "kind_of_order_is_decided_in_this_method": true, "net_moment_μB_per_formula_unit": 0.53, "dimensions_of_bonding": 3, "is_polar": false, "nearest_neighbours_Å": {"Ga–Ga": 2.44, "Sr–Ga": 3.39}, "neighbours": {"Sr1": "4 Ga at 3.42 Å and 8 Sr at 3.86 Å", "Sr2": "5 Ga (2 at 3.39, 1 at 3.47 and 2 at 3.52 Å) and 8 Sr at 3.83 to 4.33 Å", "Ga1": "8 Sr at 3.52 Å", "Ga2": "1 Ga at 2.44 Å and 8 Sr (4 at 3.39, 2 at 3.42 and 2 at 3.47 Å)"}, "lowest_mixture_of_other_formulas": [{"formula": "Sr8Ga7", "space_group": "P2_13", "share_of_atoms": 0.804, "formation_energy_eV_per_atom": -0.481, "structure_is_from": "the Materials Project"}, {"formula": "Sr", "share_of_atoms": 0.196}], "energy_above_that_mixture_meV_per_atom": 12}, "notes_on_the_results": {"notes": ["The relaxed crystal is itself among the listed phases, one built by analogy.", "DFT often gives a metal weak moments that the real one lacks, so this one's may not be real."]}, "run_times": {"relaxation_and_ground_state": ["The learned potential PET-MAD, first guess at the structure, which DFT may not use (16 atoms): 18 s on 4 vCPUs (AMD EPYC).", "r²SCAN single point, 8 runs: from 9 s (16 atoms, 75 k-points, light settings) to 4.8 min (32 atoms, 54 k-points, spin-polarised, light settings) on 4 vCPUs, summing to 8.8 min.", "r²SCAN single point, 4 runs (spin-polarised, light settings): from 12 s (16 atoms, 108 k-points) to 93 s (64 atoms, 32 k-points) on 16 vCPUs, summing to 2.5 min.", "r²SCAN single point (32 atoms, 64 k-points, spin-polarised, light settings): 5 s on one H100 GPU.", "r²SCAN relaxation (16 atoms, 75 k-points, spin-polarised, 5 steps): 4 s on one H100 GPU.", "r²SCAN relaxation (16 atoms, 144 k-points, spin-polarised, 2 steps): 45 s on 4 vCPUs (Intel Xeon 6975P-C).", "r²SCAN relaxation (32 atoms, 72 k-points, spin-polarised, 3 steps): 45 s on 16 vCPUs (AMD EPYC).", "r²SCAN single point with band energies (16 atoms, 144 k-points, bands at 61 k-points, spin-polarised): 41 s on 16 vCPUs (AMD EPYC).", "Together these used 1.7 vCPU-hours and 9 s of an H100."]}}